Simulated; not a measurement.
{"formula": "ZrRhGa4", "space_group": "Cmcm", "property": "electric field gradients and quadrupole couplings", "method": {"name": "r²SCAN", "program": "dft", "known_error": "In our tests on 74 crystals, 83 quadrupole couplings of various elements lay typically 10% from the measured ones, and within 25% four times in five, though small ones can be far off."}, "notes": ["The gradients are for atoms at rest. Vzz is the tensor's principal value of largest size. A coupling is the size of eQVzz/h, for the isotope's tabulated quadrupole moment Q (Stone, IAEA, INDC(NDS)-0833, 2021). A site's number counts its element's sites in the structure's order."], "caution": "Some of these results are doubtful; see the notes after them.", "values": {"sites": {"Zr": {"Vzz_1e21_V_per_m2": 5.96, "asymmetry": 0.75, "isotope": "91Zr", "quadrupole_coupling_size_MHz": 25.3, "highest_NQR_line_MHz": 6.99}, "Rh": {"Vzz_1e21_V_per_m2": 4.84, "asymmetry": 0.29}, "Ga1": {"Vzz_1e21_V_per_m2": 5.49, "asymmetry": 0.97, "Vzz_axis": "at 68° to its shortest bond (to Ga)", "isotope": "69Ga", "quadrupole_coupling_size_MHz": 22.7, "highest_NQR_line_MHz": 13.0}, "Ga2": {"Vzz_1e21_V_per_m2": -14.3, "asymmetry": 0.08, "Vzz_axis": "along b (towards a neighbouring Rh)", "isotope": "69Ga", "quadrupole_coupling_size_MHz": 59.1, "highest_NQR_line_MHz": 29.6}, "Ga3": {"Vzz_1e21_V_per_m2": 6.23, "asymmetry": 0.16, "Vzz_axis": "along b (towards a neighbouring Ga)", "isotope": "69Ga", "quadrupole_coupling_size_MHz": 25.8, "highest_NQR_line_MHz": 12.9}}}, "structure": {"cell": {"a": 4.075, "b": 15.087, "c": 6.496}, "sites": [["Zr", "4c", 0, 0.3801, 0.25], ["Rh", "4c", 0, 0.7205, 0.25], ["Ga", "4a", 0, 0, 0], ["Ga", "4c", 0, 0.5607, 0.25], ["Ga", "8f", 0, 0.1776, 0.0449]], "relaxed_in": "r²SCAN", "starting_structure": "a calculated one from the Alexandria database"}, "ground_state": {"method": "r²SCAN", "program": "dft", "energy_above_hull_meV_per_atom": 107, "magnetic_order": "none"}, "notes_on_the_results": {"notes": ["By Löwdin's projections, Ga1's p orbital along the axis of Vzz holds 0.61 electrons, and the two across it 0.75 each on average; Ga2's p orbital along the axis of Vzz holds 0.85 electrons, and the two across it 0.63 each on average; Ga3's p orbital along the axis of Vzz holds 0.67 electrons, and the two across it 0.78 each on average. These counts move charge from anions to cations, so they compare only between sites with like neighbours, and to about 0.03 electron. In our tests such counts followed large changes of a gradient, but not always those of about 10%.", "At Zr and Rh, a coarser mesh of k-points may change the gradient by up to a quarter, or by 0.04 × 10²¹ V/m² where it is small.", "Where the asymmetry is near 1, Vzz's sign and axis say little."]}, "run_times": {"this_property": ["r²SCAN single point with electric field gradients, 2 runs (12 atoms): 18 s (480 k-points) and 28 s (1,080 k-points) on 16 vCPUs (Intel Xeon).", "r²SCAN single point (12 atoms, 480 k-points): 27 s on 16 vCPUs (Intel Xeon).", "Together these used 19 vCPU-minutes."]}}